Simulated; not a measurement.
{"formula": "MgCu8Sn3", "space_group": "P3m1", "property": "electric field gradients and quadrupole couplings", "method": {"name": "r²SCAN", "program": "dft", "known_error": "In our tests on 74 crystals, 83 quadrupole couplings of various elements lay typically 10% from the measured ones, and within 25% four times in five, though small ones can be far off."}, "notes": ["The gradients are for atoms at rest. Vzz is the tensor's principal value of largest size. A coupling is the size of eQVzz/h, for the isotope's tabulated quadrupole moment Q (Stone, IAEA, INDC(NDS)-0833, 2021). A site's number counts its element's sites in the structure's order.", "Spin–orbit coupling is left out, which can move the gradients at and beside Sn. In our tests it moved some heavy elements' by next to nothing, and Bi's in Bi₂Se₃ by over half.", "The remaining notes are on the crystal's structure and ground state.", "r²SCAN puts grey tin, the reference for Sn, about 0.1 eV per atom too far below white tin, the metal (against the real difference in Mehl et al., arXiv:2010.07168). So a metal's formation energy can be about 0.1 eV too high for each Sn atom, as our fit to measured intermetallics also finds, with a wide scatter. That changes its energy above the hull only where elemental Sn is a competing phase."], "caution": "Some of these results are doubtful; see the notes after them.", "values": {"sites": {"Mg": {"Vzz_1e21_V_per_m2": -0.35, "asymmetry": 0.0, "isotope": "25Mg", "quadrupole_coupling_size_MHz": 1.71, "highest_NQR_line_MHz": 0.512}, "Cu1": {"Vzz_1e21_V_per_m2": -5.66, "asymmetry": 0.0, "Vzz_axis": "along c", "isotope": "63Cu", "quadrupole_coupling_size_MHz": 30.1, "highest_NQR_line_MHz": 15.0}, "Cu2": {"Vzz_1e21_V_per_m2": -6.18, "asymmetry": 0.0, "Vzz_axis": "along c", "isotope": "63Cu", "quadrupole_coupling_size_MHz": 32.9, "highest_NQR_line_MHz": 16.4}, "Cu3": {"Vzz_1e21_V_per_m2": -5.72, "asymmetry": 0.09, "Vzz_axis": "at 31° to its shortest bond (to Cu)", "isotope": "63Cu", "quadrupole_coupling_size_MHz": 30.4, "highest_NQR_line_MHz": 15.2}, "Cu4": {"Vzz_1e21_V_per_m2": -4.73, "asymmetry": 0.19, "Vzz_axis": "at right angles to c", "isotope": "63Cu", "quadrupole_coupling_size_MHz": 25.2, "highest_NQR_line_MHz": 12.7}, "Sn1": {"Vzz_1e21_V_per_m2": null}, "Sn2": {"Vzz_1e21_V_per_m2": null}, "Sn3": {"Vzz_1e21_V_per_m2": null}}}, "structure": {"cell": {"a": 5.026, "c": 8.137}, "sites": [["Mg", "1a", 0, 0, 0], ["Cu", "1b", "1/3", "2/3", 0.0535], ["Cu", "1b", "1/3", "2/3", 0.5513], ["Cu", "3d", 0.1648, 0.8352, 0.3031], ["Cu", "3d", 0.5002, 0.4998, 0.8038], ["Sn", "1a", 0, 0, 0.6277], ["Sn", "1c", "2/3", "1/3", 0.0973], ["Sn", "1c", "2/3", "1/3", 0.4925]], "relaxed_in": "r²SCAN", "starting_structure": "a calculated one from the Alexandria database"}, "ground_state": {"method": "r²SCAN", "program": "dft", "energy_above_hull_meV_per_atom": 80, "magnetic_order": "none"}, "notes_on_the_results": {"notes": ["In 10²¹ V/m², Vzz comes out as −0.35 (asymmetry 0.00) at Sn1, +2.03 (asymmetry 0.00) at Sn2 and −1.46 (asymmetry 0.00) at Sn3. That isn't given as a value, since it changes much with the k-points.", "At Cu2, a coarser mesh of k-points changes the gradient by 6%.", "At Cu4, a coarser mesh of k-points changes the gradient by 6%.", "By Löwdin's projections, Cu1's d orbitals hold 9.81 electrons, and dxy + dx²−y² − (dxz + dyz)/2 − dz² is 0.00, with z along the axis of Vzz; Cu2's d orbitals hold 9.78 electrons, and dxy + dx²−y² − (dxz + dyz)/2 − dz² is −0.01, with z along the axis of Vzz; Cu3's d orbitals hold 9.78 electrons, and dxy + dx²−y² − (dxz + dyz)/2 − dz² is 0.00, with z along the axis of Vzz. These counts move charge from anions to cations, so they compare only between sites with like neighbours, and to about 0.03 electron. A positive imbalance makes Vzz more positive, but uneven p orbitals, which aren't counted, often outweigh it.", "At Mg, a coarser mesh of k-points may change the gradient by up to a quarter, or by 0.04 × 10²¹ V/m² where it is small."]}, "run_times": {"this_property": ["r²SCAN single point with electric field gradients (12 atoms, 1,352 k-points): 37 s on 16 vCPUs (AMD EPYC).", "r²SCAN single point with electric field gradients (12 atoms, 600 k-points): 68 s on 4 vCPUs (Intel Xeon).", "r²SCAN single point (12 atoms, 600 k-points): 89 s on 4 vCPUs (Intel Xeon).", "Together these used 20 vCPU-minutes."]}}